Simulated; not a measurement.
{"formula": "MgNiGe2O6", "space_group": "P2_1/c", "property": "band gap", "method": {"name": "HSE06, without phonons or spin–orbit coupling", "program": "dft", "known_error": "In our tests on 44 magnetic insulators of 3d metals, HSE06 missed the measured gap, mostly an edge of absorption, by 0.7 eV on average, and was usually too wide."}, "notes": ["Excitations within a partly filled d shell can absorb light far below this gap.", "Coordinates of k are in the reciprocal axes of the conventional cell.", "The remaining notes are on the crystal's structure and ground state.", "r²SCAN+U can choose the wrong magnetic order, or give one to a crystal that really has none."], "structure": {"cell": {"a": 9.694, "b": 8.902, "c": 5.336, "beta": 103.57}, "sites": [["Mg", "4e", 0.243, 0.0088, 0.445], ["Ni", "4e", 0.2461, 0.6585, 0.4537], ["Ge", "4e", 0.0569, 0.1603, 0.8352], ["Ge", "4e", 0.4584, 0.1557, 0.2465], ["O", "4e", 0.1128, 0.1773, 0.1808], ["O", "4e", 0.1285, 0.6627, 0.7367], ["O", "4e", 0.1388, 0.0111, 0.7292], ["O", "4e", 0.3572, 0.6601, 0.1718], ["O", "4e", 0.3747, 0.5149, 0.6935], ["O", "4e", 0.3857, 0.2068, 0.514]], "relaxed_in": "r²SCAN+U (U = 2.4 eV on Ni)", "starting_structure": "a calculated one from the Materials Project"}, "values": {"band_gap_eV": 4.2, "gap_type": "direct", "valence_top_at": "Γ", "conduction_bottom_at": "Γ", "least_direct_gap_eV": 4.2, "sizes_of_the_largest_moments_within_atomic_spheres_μB": {"Ni": 1.72}}, "ground_state": {"method": "r²SCAN+U", "program": "dft", "energy_above_hull_meV_per_atom": 25, "band_gap_eV": 3.12, "magnetic_order": "antiferromagnetic"}, "notes_on_the_results": {"notes": ["The valence bands are as high at the zone-boundary point k = (0.5, 0, 0), to within 0.01 eV.", "The remaining notes are on the crystal's structure and ground state.", "Another structure of this formula, one from the Materials Project in space group C2/c, lies 12 meV per atom below the crystal."]}, "run_times": {"this_property": ["HSE06 single point with band energies (40 atoms, 16 k-points, bands at 5 k-points, spin-polarised): 2.0 min on 32 vCPUs (Intel Xeon)."]}}